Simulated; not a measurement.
{"formula": "InIrSe3", "space_group": "C2/m", "property": "electric field gradients and quadrupole couplings", "method": {"name": "r²SCAN", "program": "dft", "known_error": "These runs use's own PAW data, which differ from the ground state's."}, "notes": ["The gradients are for atoms at rest. Vzz is the tensor's principal value of largest size. A coupling is the size of eQVzz/h, for the isotope's tabulated quadrupole moment Q (Stone, IAEA, INDC(NDS)-0833, 2021). A site's number counts its element's sites in the structure's order.", "Spin–orbit coupling is left out, which can move the gradients at and beside In and Ir. In our tests it moved some heavy elements' by next to nothing, and Bi's in Bi₂Se₃ by over half."], "values": {"sites": {"In": {"Vzz_1e21_V_per_m2": 13.9, "asymmetry": 0.76, "isotope": "115In", "quadrupole_coupling_size_MHz": 260, "highest_NQR_line_MHz": 41.3}, "Ir": {"Vzz_1e21_V_per_m2": -5.52, "asymmetry": 0.61, "Vzz_axis": "towards a neighbouring Se", "isotope": "191Ir", "quadrupole_coupling_size_MHz": 109, "highest_NQR_line_MHz": 57.8}, "Se1": {"Vzz_1e21_V_per_m2": 8.1, "asymmetry": 0.22}, "Se2": {"Vzz_1e21_V_per_m2": -19.8, "asymmetry": 0.45}}}, "structure": {"cell": {"a": 6.688, "b": 11.527, "c": 6.547, "beta": 113.22}, "sites": [["In", "4i", 0.137, 0, 0.3041], ["Ir", "4g", 0, 0.331, 0], ["Se", "4i", 0.2828, 0, 0.7694], ["Se", "8j", 0.2136, 0.303, 0.7634]], "relaxed_in": "r²SCAN", "starting_structure": "a calculated one from the Alexandria database"}, "ground_state": {"method": "r²SCAN", "program": "dft", "energy_above_hull_meV_per_atom": 39, "magnetic_order": "none"}, "notes_on_the_results": {"notes": ["By Löwdin's projections in the DFT code, Ir's d orbitals hold 7.92 electrons, and dxy + dx²−y² − (dxz + dyz)/2 − dz² is −0.01, with z along the axis of Vzz. These counts move charge from anions to cations, so they compare only between sites with like neighbours, and to about 0.03 electron. A positive imbalance makes Vzz more positive, but uneven p orbitals, which aren't counted, often outweigh it.", "The gradient at Ir is less sure than the known error says.", "The remaining notes are on the crystal's structure and ground state.", "At its size, the gap in r²SCAN is typically 20 to 40% too narrow, by our tests, and can be under half the real one."]}, "run_times": {"this_property": ["r²SCAN single point with electric field gradients (10 atoms, 180 k-points): 76 s on 4 vCPUs (Intel Xeon).", "r²SCAN single point (10 atoms, 180 k-points): 30 s on 4 vCPUs (AMD EPYC).", "Together these used 7.1 vCPU-minutes."]}}